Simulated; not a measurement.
{"formula": "La8CoRh2Ir", "space_group": "P2/m", "property": "orbital make-up of the electronic states", "method": {"name": "r²SCAN, with Löwdin's projections of the states", "program": "our DFT code", "known_error": "In our tests on 61 crystals, our DFT code and VASP agreed within 0.05 eV on a centre and 1 point on a share nine times in ten, but another choice of orbitals often changes a share by 10 to 60% of itself, and typically moves a centre by 0.1 eV, or by 0.3 for an early metal's d and 0.7 for a metal's p."}, "notes": ["Our DFT code projects the states on free atoms' orbitals, made orthogonal by Löwdin's method, and our own script averages over energy, so counts and shares are approximate.", "A shell's centre is the mean energy of the middle 80% of its filled states, over all its element's atoms, and its marks are the means around their 10% and 90% points. Its count includes its share of the bonds, so a formally empty shell has one too.", "Energies are from the Fermi level, and states are counted down to −12 eV, or −17 for La 5d. A shell may have gaps between its marks, so its centre is a mean and needn't be a level. Weight in a distant band can pull a mark far out, and the centre too.", "Densities of states are of both spins, and are converged to about 5%, except beside narrow peaks and in dips. Those at the Fermi level are averaged over about 0.1 eV, so beside a steep edge they take in its tail.", "The rest of the states lies in shells that aren't named, such as most elements' outer s, or in no orbital, as between the atoms. Most metals' empty p shells aren't projected on, so their neighbours' counts and shares take in part of that weight.", "The d shell of La is wide enough to take in part of the neighbours' states, so its weight in the filled states and at the Fermi level can be too high.", "The f shell of La is empty in the free atom, so its count is mixed in from other states, and its weight in the filled states and at the Fermi level depends much on the projection.", "These states are calculated without spin–orbit coupling, which would split Ir 5d.", "The remaining notes are on the crystal's structure and ground state.", "r²SCAN puts the magnetic metals Cr, Fe and Co too low in energy beside many of their compounds, so one that has been made can seem unstable, most of all where that element is among its competing phases."], "values": {"filled_shells": {"La 5d": {"electrons_per_atom": 2.1, "centre_eV": -1.86, "lower_mark_eV": -3.4, "upper_mark_eV": -0.3}, "La 4f": {"electrons_per_atom": 0.2, "centre_eV": -2.04, "lower_mark_eV": -3.2, "upper_mark_eV": -0.3}, "Co 3d": {"electrons_per_atom": 8.0, "centre_eV": -1.72, "lower_mark_eV": -2.2, "upper_mark_eV": -1.3}, "Rh 4d": {"electrons_per_atom": 8.3, "centre_eV": -2.89, "lower_mark_eV": -3.4, "upper_mark_eV": -2.3}, "Ir 5d": {"electrons_per_atom": 8.0, "centre_eV": -3.0, "lower_mark_eV": -3.5, "upper_mark_eV": -2.2}}, "states_at_the_fermi_level_per_eV_per_atom": 0.81, "mean_states_per_eV_per_atom_in_ranges_from_the_fermi_level": {"−1.5 to 0 eV": 0.72, "−0.3 to 0 eV": 0.73, "0 to 0.3 eV": 0.97, "0 to 1.5 eV": 1.46}, "shares_at_the_fermi_level_percent": {"La 5d": 70, "La 4f": 7, "Co 3d": 3, "Rh 4d": 3, "Ir 5d": 1, "the rest": 16}, "states_at_the_fermi_level_per_eV_per_atom_of_its_element": {"La 5d": 0.85, "La 4f": 0.082, "Co 3d": 0.3, "Rh 4d": 0.13, "Ir 5d": 0.093}}, "structure": {"cell": {"a": 6.774, "b": 8.473, "c": 6.813, "beta": 90.57}, "sites": [["La", "2m", 0.2855, 0, 0.6771], ["La", "2n", 0.2862, 0.5, 0.6733], ["La", "4o", 0.2062, 0.2401, 0.1697], ["Co", "1a", 0, 0, 0], ["Rh", "2l", 0.5, 0.2491, 0.5], ["Ir", "1b", 0, 0.5, 0]], "relaxed_in": "r²SCAN", "starting_structure": "a calculated one from the Alexandria database"}, "ground_state": {"method": "r²SCAN", "program": "our DFT code", "energy_above_hull_meV_per_atom": 51, "magnetic_order": "none"}, "notes_on_the_results": {"notes": ["Within 1.5 eV of the Fermi level the density of states, per eV and atom and averaged over about 0.1 eV, is highest (1.95) at +0.80 eV. Within 1.5 eV of the Fermi level it is lowest (0.35) at −0.60 eV."]}, "run_times": {"this_property": ["Our DFT code, r²SCAN single point with density of states (12 atoms, 150 k-points, 800-point k-mesh for the density of states): 87 s on 16 vCPUs (AMD EPYC)."]}}